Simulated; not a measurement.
{"reaction": "SeHCl → SeCl + H", "what": "Loss of H from chlorohydridoselenium as a radical, in the gas", "about": "Each species is calculated as one uncharged molecule in vacuum, in its lowest form found, whatever its form in a real solid, liquid or vapour. Molecules are chosen to fill series, and some have never been made.", "series": ["Loss of H from MHCl as a radical, in the gas", "Loss of X from SeClX as a radical, in the gas", "Loss of H from SeHZ as a radical, in the gas"], "method": {"program": "The DFT code, in Gaussian basis sets, with all electrons and scalar relativity (X2C).", "structures": "Shapes, conformers and spins were searched with the learned potential OrbMol-v2. The lowest few of each spin were then relaxed in PBE0-D3(BJ), which also gave the harmonic vibrations. That used x2c-TZVPPall on C and H, and the energies' basis on other atoms.", "energies": "Single points on those structures, each with a search for lower electronic states, in x2c-TZVPPall (quadruple zeta from K on) with added diffuse functions, and with no counterpoise correction. Open shells are unrestricted, and so is a singlet where that lowers it. Each species has the spin that is lowest in ωB97M-V, which is the main method. ωB97M(2) is a double hybrid.", "CCSD(T)": "On restricted Hartree–Fock orbitals, in x2c-TZVPPall, plus MP2's change on going to x2c-QZVPPall with added diffuse functions. Hf to Hg instead have cc-pwCVTZ-PP and cc-pwCVQZ-PP, with core potentials. The valence is correlated, with any shells just under it, and the rest is frozen. It isn't extrapolated to a complete basis.", "thermal_terms": "An ideal gas at 1 bar, of rigid rotors with PBE0-D3(BJ)'s unscaled harmonic vibrations. The entropy of modes under about 100 cm⁻¹ is damped by Grimme's formula. Only one conformer counts, so entropies and free energies of floppy molecules are rough. All the methods share these terms, and the spin–orbit shift.", "charges_and_bond_orders": "Intrinsic charges and spin populations come from the DFT code's own form of intrinsic atomic orbitals, and bond orders are Wiberg–Mayer indices in similar orbitals.", "spin_orbit_coupling": "Only degenerate radicals' first-order lowering is counted, from their PBE0 orbitals, or for a free atom from the DFT code's built-in PBE atom."}, "check_against_measurements": "On 36 measured main-group bond enthalpies (nearly all to H, halogens or alkyls, and none of them to Ga or In), ωB97M-V is off by a mean of 10 kJ/mol (3.1%), and passes the marks that were set beforehand. Its changes between like molecules are 18% off, and 40 of the 40 clear ones have the right sign. The other methods' mean errors are PBE0-D3(BJ) 4.7% on 39, r²SCAN-D4 5.4% on 39, ωB97M(2) 3.3%, CCSD(T) 3.3% on 38. Cases that the two ωB97M functionals were probably fitted to don't count for those.", "check_of_the_search": "Of 139 random reactions that were searched again, with 2.5 times the effort and other random starts, 0 of 263 species and 2 of 32 saddles came out over 4 kJ/mol lower. The largest fall in a barrier was 41 kJ/mol (13%). The reaction enthalpies moved by a mean of 0.1 kJ/mol (0.04%). That leaves out 1 whose repeat hadn't ended.", "products_less_reactants": {"enthalpy_at_298_K_kJ_per_mol": {"ωB97M-V": 294.9, "PBE0-D3(BJ)": 289.3, "r²SCAN-D4": 291.2, "ωB97M(2)": 299.3, "CCSD(T)": 300.2}, "agreement": "The 5 values agree on its sign. They span 11 kJ/mol, or 4% of ωB97M-V's.", "its_parts_kJ_per_mol": {"ωB97M-V electronic energy": 319.8, "spin–orbit shift": -10.5, "PBE0-D3(BJ) zero-point energy": -19.0, "heating to 298 K": 4.7}, "PBE0-D3(BJ)_entropy_at_298_K_J_per_mol_K": 96, "ωB97M-V_Gibbs_energy_at_1_bar_kJ_per_mol": {"298 K": 266, "500 K": 246, "700 K": 225}, "D3(BJ)_dispersion's_part_of_PBE0's_value_kJ_per_mol": 1.5}, "the_broken_bond_in_PBE0-D3(BJ)": {"ligand": "H", "distances_Å": {"Se–H": 1.469}, "bond_order": 0.97, "relaxed_force_constant_N_per_m": 340, "ligand's_intrinsic_charge_e": 0.09, "ligand's_Bader_charge_e": -0.08, "electronic_energy_to_part_the_unrelaxed_fragments_kJ_per_mol": 315, "their_relaxation_afterwards_kJ_per_mol": {"the rest": -1, "the ligand": 0}}, "ceilings_on_the_rate": {"method": "A rough ceiling, as no path was searched: the equilibrium constant, times the rate at which the two products would rejoin if every collision of hard spheres 5 Å across did so, and at most kT/h. A barrier to rejoining, a change of spin or the need to line up makes the real rate lower, perhaps by powers of ten. It's the forward rate alone, in the high-pressure limit, so a small molecule at a reactor's pressure can be far slower, and a surface far faster. The rates aren't checked against measurements, and an error of 10 kJ/mol changes one 8-fold at 300 °C. The methods share their entropies, whose error can be tenfold too, and isn't in the spread.", "200 °C": {"log10_of_the_rate_per_s": {"ωB97M-V": -16.9, "PBE0-D3(BJ)": -16.3, "r²SCAN-D4": -16.5, "ωB97M(2)": -17.4, "CCSD(T)": -17.5}, "spread_across_methods_in_powers_of_ten": 1.2, "in_ωB97M-V": {"set_by": "the products' parting", "ΔH_kJ_per_mol": 297, "log10_of_the_prefactor_of_exp(−ΔH/RT)_per_s": 15.9}}, "300 °C": {"log10_of_the_rate_per_s": {"ωB97M-V": -11.2, "PBE0-D3(BJ)": -10.7, "r²SCAN-D4": -10.9, "ωB97M(2)": -11.6, "CCSD(T)": -11.7}, "spread_across_methods_in_powers_of_ten": 1.0, "in_ωB97M-V": {"set_by": "the products' parting", "ΔH_kJ_per_mol": 298, "log10_of_the_prefactor_of_exp(−ΔH/RT)_per_s": 16.0}}, "400 °C": {"log10_of_the_rate_per_s": {"ωB97M-V": -7.2, "PBE0-D3(BJ)": -6.7, "r²SCAN-D4": -6.9, "ωB97M(2)": -7.5, "CCSD(T)": -7.6}, "spread_across_methods_in_powers_of_ten": 0.8, "in_ωB97M-V": {"set_by": "the products' parting", "ΔH_kJ_per_mol": 300, "log10_of_the_prefactor_of_exp(−ΔH/RT)_per_s": 16.1}}}, "species": [{"species": "SeHCl", "name": "chlorohydridoselenium", "formula": "HClSe", "spin": "singlet", "starts_relaxed": {"by the learned potential": 8, "by DFT, until clearly higher": 3}, "in_PBE0-D3(BJ)": {"bonds_to_the_centre": [{"ligand": "H", "count": 1, "distances_Å": {"Se–H": 1.469}, "bond_order": 0.97, "relaxed_force_constant_N_per_m": 340, "ligand's_intrinsic_charge_e": 0.09}, {"ligand": "Cl", "count": 1, "distances_Å": {"Se–Cl": 2.159}, "bond_order": 0.96, "relaxed_force_constant_N_per_m": 267, "ligand's_intrinsic_charge_e": -0.21}], "angles_degrees": {"Cl–Se–H": [95]}, "centre's_charge_e": {"intrinsic": 0.12, "Bader": 0.42}, "dipole_moment_D": 1.41, "highest_filled_level_eV": -7.05, "orbital_gap_eV": 4.67, "zero_point_energy_kJ_per_mol": 21.8, "entropy_at_298_K_J_per_mol_K": 264, "strongest_harmonic_infrared_bands_[cm⁻¹,km/mol]": [[430, 15], [796, 1], [2413, 6]], "atoms_Å": "Se 0.000 0.000 0.000; H -0.341 -0.297 1.398; Cl 1.778 -1.224 -0.008"}}, {"species": "SeCl", "name": "selenium monochloride", "formula": "ClSe", "spin": "doublet", "⟨S²⟩_in_ωB97M-V": 0.753, "starts_relaxed": {"by the learned potential": 8, "by DFT, until clearly higher": 1}, "in_PBE0-D3(BJ)": {"bonds_to_the_centre": [{"ligand": "Cl", "count": 1, "distances_Å": {"Se–Cl": 2.117}, "bond_order": 1.16, "relaxed_force_constant_N_per_m": 298, "ligand's_intrinsic_charge_e": -0.13}], "centre's_charge_e": {"intrinsic": 0.13, "Bader": 0.3}, "centre's_intrinsic_spin_population": 0.89, "dipole_moment_D": 0.67, "highest_filled_level_eV": -6.81, "orbital_gap_eV": 2.36, "zero_point_energy_kJ_per_mol": 2.7, "entropy_at_298_K_J_per_mol_K": 245, "strongest_harmonic_infrared_bands_[cm⁻¹,km/mol]": [[455, 21]], "atoms_Å": "Se 0.000 0.000 0.000; Cl -0.009 -1.930 0.871"}}, {"species": "H", "name": "hydrogen atom", "formula": "H", "smiles": "[H]", "spin": "doublet", "⟨S²⟩_in_ωB97M-V": 0.75}], "run_times": ["search over shapes, conformers and spins, with the learned potential OrbMol-v2, 2 runs (2 to 3 atoms): 8 to 10 s each on 4 vCPUs (AMD EPYC).", "PBE0-D3(BJ) relaxations and vibrations, in the DFT code, 3 runs (1 to 3 atoms): 4 to 46 s each on 4 vCPUs (AMD EPYC, Intel Xeon).", "single points in four functionals, with PBE0's charges and bond orders, in the DFT code, 3 runs (1 to 3 atoms): 7 to 37 s each on 4 vCPUs (AMD EPYC, Intel Xeon).", "CCSD(T) in a triple-zeta basis, and MP2 in a quadruple-zeta one, in the DFT code, 3 runs (1 to 3 atoms): 2 to 16 s each on 4 vCPUs (AMD EPYC).", "PBE0-D3(BJ) single points of the two unrelaxed fragments, in the DFT code (2 atoms): 6 s on 4 vCPUs (AMD EPYC)."]}